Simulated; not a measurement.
{"formula": "Na2Mg2WO6", "space_group": "C2/m", "property": "relaxed structure and formation energy", "method": {"name": "r²SCAN", "program": "dft", "known_error": "On oxides and halides in our tests, it missed measured formation enthalpies by 0.07 eV per atom and volumes by 1% on average. Its competing phases and elements may have used any of our builds. Put on one zero, their energies agreed within 0.13 meV per atom in nine of ten, but about one magnetic run in fifty ended in another state."}, "notes": ["A learned potential took the relaxation's first steps, and DFT finished it. No distortion of lower symmetry was looked for, except any that an order of spins or orbitals brings, so the crystal may be unstable against one.", "The values with spin–orbit coupling rest on a further run, with no atom moved. All the others leave it out.", "The hull is built from a list of measured and predicted phases of these elements, in the same method. Most of those were relaxed by a learned potential and then loosely by DFT, which in a few left the potential's cell as it was.", "In our tests the cohesive energies of 22 transition metals missed by 0.4 eV per atom on average, and a compound carries its elements' errors in proportion.", "A label such as O1 counts that element's sites, in the structure's order.", "The formation energy is relative to bcc Na, hcp Mg, bcc W and O₂ molecules.", "Our list of phases has no other structure of this formula, so none was compared.", "In a wide-gap oxide of Ti, V, Nb, Ta, Mo or W, the gap in r²SCAN is typically 0 to 15% below the measured edge of absorption, by our tests."], "structure": {"cell": {"a": 5.29, "b": 8.944, "c": 5.755, "beta": 109.2}, "sites": [["Na", "4g", 0, 0.1751, 0], ["Mg", "4h", 0, 0.3362, 0.5], ["W", "2c", 0, 0, 0.5], ["O", "4i", 0.2376, 0, 0.3081], ["O", "8j", 0.2191, 0.1577, 0.6948]], "relaxed_in": "r²SCAN", "before_relaxation": {"source": "a calculated one from the Alexandria database", "space_group": "C2/m", "cell": {"a": 5.38, "b": 9.088, "c": 5.867, "beta": 109.41}, "sites": [["Na", "4g", 0, 0.1751, 0], ["Mg", "4h", 0, 0.3365, 0.5], ["W", "2c", 0, 0, 0.5], ["O", "4i", 0.2382, 0, 0.3091], ["O", "8j", 0.2196, 0.1584, 0.6944]]}}, "values": {"formation_energy_eV_per_atom": -2.495, "energy_above_hull_meV_per_atom": 74, "cohesive_energy_eV_per_atom": 5.28, "band_gap_eV": 3.71, "gap_is_direct": false, "least_direct_gap_eV": 3.75, "density_g_per_cm3": 4.84, "volume_Å3_per_atom": 11.69, "magnetic_order": "none", "formation_energy_with_spin_orbit_eV_per_atom": -2.491, "band_gap_with_spin_orbit_eV": 3.64, "least_direct_gap_with_spin_orbit_eV": 3.68, "dimensions_of_bonding": 3, "is_polar": false, "nearest_neighbours_Å": {"W–O": 1.93, "Mg–O": 2.07, "Na–O": 2.39}, "neighbours": {"Na": "6 O (2 at 2.39 and 4 at 2.41 Å) [NaO₆ octahedron, angles 71 to 104°]", "Mg": "6 O (4 at 2.07 and 2 at 2.14 Å) [MgO₆ octahedron, angles 79 to 99°]", "W": "6 O at 1.93 Å [WO₆ octahedron, angles 86 to 94°]", "O1": "1 W at 1.93 Å, 2 Mg at 2.07 Å and 2 Na at 2.39 Å", "O2": "1 W at 1.93 Å, 2 Mg at 2.07 and 2.14 Å and 2 Na at 2.41 Å"}, "shortest_distances_of_other_pairs_Å": {"Mg–Mg": 2.93, "Na–Na": 2.97, "Mg–W": 3.01, "Na–Mg": 3.21, "Na–W": 3.28}, "lowest_mixture_of_other_formulas": [{"formula": "Na2WO4", "space_group": "Fd-3m", "share_of_atoms": 0.636, "formation_energy_eV_per_atom": -2.339, "structure_is_from": "the Materials Project"}, {"formula": "MgO", "space_group": "Fm-3m", "share_of_atoms": 0.364, "formation_energy_eV_per_atom": -2.973, "structure_is_from": "the Materials Project"}], "energy_above_that_mixture_meV_per_atom": 74}, "notes_on_the_results": {"notes": ["Through its 6 O, Na shares edges with 3 Na, 4 Mg and 2 W, and corners with 4 Mg and 2 W. Through its 6 O, Mg shares edges with 4 Na, 3 Mg and 3 W, and corners with 4 Na. Through its 6 O, W shares edges with 4 Na and 6 Mg, and corners with 4 Na.", "No moments survive from a start with parallel spins.", "The band gap is indirect, from the zone-boundary point k = (0, 1, 0) to Γ. The least direct gap lies at the zone-boundary point k = (0, 1, 0). Here k is in the reciprocal axes of the conventional cell."]}, "run_times": {"relaxation_and_ground_state": ["The learned potential PET-MAD, first guess at the structure, which DFT may not use (11 atoms): 14 s on 4 vCPUs (AMD EPYC).", "r²SCAN single point, 3 runs (11 atoms): from 8 s (48 k-points) to 16 s (294 k-points) on 4 vCPUs (Intel Xeon), summing to 38 s.", "r²SCAN relaxation (11 atoms, 84 k-points, 6 steps): 15 s on 4 vCPUs (Intel Xeon).", "r²SCAN single point with band energies (11 atoms, 84 k-points, bands at 151 k-points): 6 s on 16 vCPUs (Intel Xeon).", "r²SCAN single point with band energies (11 atoms, 84 k-points, bands at 10 k-points): 7 s on 4 vCPUs (Intel Xeon).", "r²SCAN+SOC single point with band energies (11 atoms, 48 k-points, bands at 10 k-points): 6 s on 16 vCPUs (Intel Xeon).", "Together these used 8.1 vCPU-minutes."]}}